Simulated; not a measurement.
{"material": "amorphous Si₈₁Al₁₉ oxide", "family": "silicate glasses and oxynitrides", "design": {"base": "Si", "second": "Al", "second_percent": 19, "third": null, "third_percent": 0, "fourth": null, "fourth_percent": 0, "nitrogen": 0}, "nominal_atomic_percent": {"Al": 6.54, "O": 65.58, "Si": 27.88}, "method": "One cell of this glass, which learned potentials quenched from the melt and DFT then relaxed. One cell's values scatter about the glass's. Springs kept the hot anions from pairing. So fast a quench leaves more disorder than a real glass has, and the composition may really crystallise or unmix. VASP then calculated the cells in r²SCAN+rVV10 at one k-point, without spin. A cell counts as relaxed if no force is over 0.15 eV/Å. A learned potential proposes how the ions follow a strain or a field, and directions in which it slides are pinned. That can leave one cell's modulus a fifth too high. The moduli are Voigt's averages, an upper bound. Neighbours are counted within 1.32 times the cation's usual distance to its three nearest anions, and their means are over the cations. The mean bond length averages each kind of bond's median. The formation energy is from the elements' crystals and molecules, whose runs had their own cutoff and k-meshes, with no correction. The electrons' responses are plain r²SCAN's. The spectrum is of independent electrons on a finer mesh, with the empty bands raised by HSE06's shift. Tauc's line is fitted where α is 30,000 to 200,000 per cm, and no gap is given where it ends well below the cells' lowest transitions. The index is at 633 nm, from ε∞ in a finite field, with that spectrum's dispersion.", "check_against_measurements": {"summary": "Against measurements on dense films and bulk glasses of oxides and oxynitrides, this method's mean error, and its root-mean-square error in a change, were: density 1% low and 5% (45 cases); Young's modulus 18% low and 21% (29 cases); index 1% high and 3% (34 cases); dielectric constant κ 3% low and 37% (76 cases); Tauc gap 13% low and 23% (31 cases, and 1 with no value). Over amorphous materials of all sorts, they were 1% high and 2% for 50 bond lengths, and 1% high and 13% for 53 coordination numbers. No formation energy or thermal conductivity was compared.", "properties": {"density": {"bar": "met", "least_change_taken_as_resolved": "12%"}, "Young's modulus": {"bar": "missed, with an error in a change of 21% (23% among films), against a bar of 11% and 64% for predicting no change", "least_change_taken_as_resolved": "26%"}, "refractive index": {"bar": "missed, with an error in a change of 4.1% among films, against a bar of 3.5% and 19% for predicting no change", "least_change_taken_as_resolved": "7%"}, "dielectric constant κ": {"bar": "missed, with an error in a change of 37% (45% among films), against a bar of 15% and 90% for predicting no change", "least_change_taken_as_resolved": "57%"}, "Tauc gap": {"bar": "missed, with an error in a change of 23%, against a bar of 9% and 39% for predicting no change", "least_change_taken_as_resolved": "26%"}, "mean bond length": {"bar": "missed, with an error in a change of 2.7% among films, against a bar of 2% and 22% for predicting no change", "least_change_taken_as_resolved": "4%"}, "mean coordination number": {"bar": "missed, with an error in a change of 13% (15% among films), against a bar of 10% and 69% for predicting no change", "least_change_taken_as_resolved": "17%"}}}, "atoms_in_the_cell": {"Al": 8, "O": 68, "Si": 28}, "density_g_per_cm3": 2.308, "youngs_modulus_gpa": 68.742, "mean_coordination": 3.944, "mean_bond_length_angstrom": 1.64, "formation_energy_ev_per_atom": -2.981, "static_dielectric_constant": 4.203, "refractive_index": 1.49, "tauc_gap_ev": 6.588, "bulk_modulus_gpa": 42.414, "shear_modulus_gpa": 27.946, "electronic_dielectric_constant": 2.197, "hse06_gap_between_levels_at_gamma_ev": 6.164, "failures": [], "structure_from_the_learned_potential": {"cubic_cell_side_angstrom": 11.601, "positions_angstrom": {"Al": [[9.676, 3.39, 8.49], [3.318, 3.989, 10.006], [6.148, 6.796, 1.666], [10.623, 6.215, 9.749], [11.269, 1.61, 4.347], [6.073, 1.234, 6.462], [5.066, 9.938, 7.143], [0.76, 6.033, 2.9]], "O": [[3.907, 1.887, 3.083], [0.575, 1.015, 11.23], [7.636, 1.348, 5.735], [5.75, 6.163, 10.482], [3.781, 1.243, 9.666], [11.389, 3.374, 0.605], [2.54, 11.539, 2.097], [2.684, 9.005, 1.555], [7.226, 3.873, 10.421], [10.059, 5.075, 8.134], [1.574, 8.559, 5.983], [8.538, 7.784, 4.949], [1.277, 1.466, 3.823], [2.008, 2.378, 1.407], [4.146, 8.589, 6.665], [6.323, 2.841, 2.677], [10.223, 5.53, 11.31], [1.844, 3.265, 10.521], [9.415, 9.093, 0.275], [2.713, 3.685, 5.855], [10.807, 9.242, 5.126], [7.623, 1.247, 11.056], [0.682, 5.902, 9.41], [5.0, 2.554, 6.27], [5.23, 11.213, 5.85], [4.092, 10.041, 3.619], [3.668, 3.796, 8.327], [0.572, 5.016, 6.526], [4.672, 3.856, 11.113], [1.526, 5.021, 4.042], [9.505, 2.81, 10.059], [8.252, 4.496, 3.245], [0.528, 7.519, 3.678], [3.17, 5.97, 10.287], [9.022, 9.099, 7.126], [7.335, 10.605, 0.887], [1.393, 0.021, 8.92], [8.44, 3.139, 1.001], [2.156, 10.463, 11.058], [7.004, 7.95, 0.692], [10.213, 7.864, 9.65], [5.728, 11.178, 10.488], [10.512, 7.104, 6.585], [6.522, 9.464, 4.484], [2.758, 1.519, 7.229], [6.566, 7.089, 3.301], [2.846, 6.305, 6.062], [5.981, 0.328, 3.51], [2.38, 7.635, 8.337], [8.835, 11.599, 7.568], [1.531, 7.948, 10.873], [8.644, 9.977, 9.566], [4.507, 6.609, 1.09], [9.894, 4.981, 5.233], [6.622, 5.002, 1.135], [5.536, 0.976, 1.058], [1.441, 9.928, 3.774], [10.302, 0.701, 5.405], [6.111, 1.032, 8.224], [10.366, 2.889, 3.699], [4.007, 8.412, 10.878], [11.174, 10.296, 10.333], [8.352, 8.997, 2.667], [6.638, 9.914, 7.836], [10.641, 5.209, 2.543], [4.058, 10.948, 8.314], [0.937, 5.774, 1.18], [9.592, 2.485, 7.105]], "Si": [[11.181, 4.956, 0.863], [0.864, 11.237, 10.432], [9.079, 1.1, 6.403], [1.932, 5.047, 5.586], [5.438, 10.635, 4.301], [6.593, 0.18, 0.118], [4.386, 6.843, 11.114], [2.694, 10.095, 2.773], [9.889, 9.273, 10.335], [2.597, 8.99, 11.532], [2.765, 7.774, 6.751], [8.24, 2.73, 11.033], [2.393, 1.453, 2.655], [7.477, 8.298, 3.843], [9.707, 8.35, 5.913], [8.217, 10.168, 8.015], [1.877, 6.896, 9.672], [3.611, 2.943, 6.96], [1.076, 2.507, 0.096], [5.396, 1.517, 2.581], [6.022, 4.683, 11.123], [5.119, 0.362, 9.249], [9.795, 4.365, 3.728], [8.017, 9.131, 1.085], [0.69, 8.778, 4.64], [10.66, 5.523, 6.567], [7.42, 3.821, 2.06], [2.827, 0.569, 8.498]]}}, "structure_relaxed_by_dft": {"cubic_cell_side_angstrom": 11.456, "positions_angstrom": {"Al": [[9.626, 3.307, 8.392], [3.277, 3.91, 9.817], [6.036, 6.655, 1.674], [10.41, 6.107, 9.613], [11.121, 1.576, 4.277], [6.017, 1.214, 6.394], [4.992, 9.809, 7.091], [0.737, 6.015, 2.79]], "O": [[3.883, 1.904, 3.113], [0.564, 0.997, 11.149], [7.573, 1.266, 5.661], [5.719, 6.065, 10.28], [3.677, 1.282, 9.545], [11.223, 3.322, 0.627], [2.575, 11.452, 2.001], [2.674, 8.906, 1.51], [7.217, 3.779, 10.252], [9.898, 5.01, 8.052], [1.576, 8.55, 5.861], [8.402, 7.616, 5.003], [1.257, 1.485, 3.73], [2.07, 2.445, 1.347], [4.124, 8.442, 6.595], [6.286, 2.813, 2.724], [9.968, 5.424, 11.16], [1.771, 3.237, 10.311], [9.342, 8.952, 0.373], [2.704, 3.616, 5.647], [10.619, 9.165, 5.058], [7.582, 1.164, 10.921], [0.617, 5.78, 9.317], [4.998, 2.551, 6.119], [5.132, 11.091, 5.817], [4.003, 9.904, 3.609], [3.615, 3.781, 8.134], [0.582, 4.887, 6.454], [4.644, 3.752, 10.902], [1.443, 4.958, 3.918], [9.499, 2.685, 9.945], [8.135, 4.522, 3.209], [0.513, 7.48, 3.593], [3.133, 5.866, 10.1], [8.926, 9.007, 7.122], [7.22, 10.437, 0.954], [1.295, 0.091, 8.77], [8.377, 3.061, 1.016], [2.187, 10.358, 10.842], [6.922, 7.799, 0.722], [10.045, 7.761, 9.54], [5.608, 11.023, 10.396], [10.472, 7.047, 6.562], [6.408, 9.299, 4.528], [2.744, 1.493, 7.055], [6.421, 6.943, 3.318], [2.784, 6.241, 5.903], [5.936, 0.285, 3.477], [2.274, 7.526, 8.189], [8.768, 0.045, 7.581], [1.513, 7.849, 10.725], [8.491, 9.875, 9.568], [4.422, 6.479, 1.038], [9.758, 4.973, 5.188], [6.543, 4.909, 1.087], [5.48, 1.006, 1.06], [1.347, 9.909, 3.655], [10.215, 0.611, 5.333], [6.017, 1.069, 8.158], [10.188, 2.854, 3.68], [4.002, 8.309, 10.68], [11.04, 10.153, 10.237], [8.245, 8.829, 2.73], [6.545, 9.833, 7.801], [10.49, 5.18, 2.497], [3.963, 10.811, 8.235], [0.889, 5.746, 1.074], [9.55, 2.47, 6.968]], "Si": [[10.987, 4.905, 0.831], [0.851, 11.116, 10.296], [9.015, 1.057, 6.333], [1.893, 4.966, 5.445], [5.353, 10.484, 4.288], [6.515, 0.153, 0.147], [4.352, 6.732, 10.916], [2.647, 10.014, 2.706], [9.759, 9.147, 10.275], [2.599, 8.888, 11.343], [2.711, 7.686, 6.627], [8.216, 2.639, 10.902], [2.397, 1.498, 2.596], [7.35, 8.124, 3.888], [9.589, 8.249, 5.905], [8.119, 10.076, 8.006], [1.814, 6.779, 9.534], [3.592, 2.915, 6.778], [1.067, 2.504, 0.083], [5.354, 1.508, 2.594], [5.99, 4.585, 10.922], [5.018, 0.382, 9.168], [9.666, 4.348, 3.698], [7.925, 8.977, 1.148], [0.647, 8.746, 4.546], [10.548, 5.458, 6.516], [7.35, 3.775, 2.043], [2.75, 0.589, 8.356]]}}, "run_times": ["melt and quench on the learned potential PET-MAD-S 1.6, 2 runs (96 to 99 atoms): 3,146 to 7,463 s each on 4 vCPUs (AMD EPYC, Intel Xeon).", "r²SCAN+rVV10 relaxation in VASP, 6 runs (96 to 104 atoms): 223 to 570 s each on 16 vCPUs (AMD EPYC, Intel Xeon).", "r²SCAN response to a field in VASP, 4 runs (96 to 104 atoms): 794 to 1,587 s each on 16 vCPUs (AMD EPYC, Intel Xeon).", "r²SCAN+rVV10 force constants in VASP, 4 runs (96 to 104 atoms): 397 to 493 s each on 16 vCPUs (AMD EPYC, Intel Xeon).", "r²SCAN+rVV10 elastic constants in VASP, 6 runs (96 to 104 atoms): 778 to 1,236 s each on 16 vCPUs (AMD EPYC, Intel Xeon).", "HSE06 levels in VASP, 4 runs (96 to 104 atoms): 113 to 127 s each on 16 vCPUs (AMD EPYC, Intel Xeon).", "r²SCAN optical spectrum in VASP, 4 runs (96 to 104 atoms): 377 to 621 s each on 16 vCPUs (AMD EPYC, Intel Xeon).", "r²SCAN response to a field in VASP (again, by damped steps, as the Born charges had missed their sum rule), 3 runs (96 to 104 atoms): 963 to 1,888 s each on 16 vCPUs (AMD EPYC, Intel Xeon).", "melt and quench on the learned potential PET-MAD-S 1.6 (with VASP's single points, to correct its pressure), 4 runs (96 to 104 atoms): 5,120 to 9,640 s each on 4 vCPUs (AMD EPYC)."]}